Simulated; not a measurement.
{"formula": "In7AlSb8", "space_group": "F-43m", "property": "core-level shift in X-ray photoemission", "of": {"line": "Sb 3d", "reference": "antimony, in space group 166"}, "method": {"name": "r²SCAN without spin–orbit coupling, with a core electron taken out of one atom in a supercell of 64 atoms, and the valence electrons relaxed (ΔSCF). Our own script subtracts the reference crystal's result", "program": "VASP 6.6.1, with our DFT code and pydefect 0.10.1 for a charged supercell's images", "known_error": "In our tests on 31 lines of mostly covalent crystals with a gap and no oxygen or halogen, it missed the measured shifts by 0.3 eV on average, usually too high, and by about 0.9 in diamond, AlN and ZnS, while in ionic oxides most shifts were about 1 eV too high."}, "notes": ["The hole leaves the supercell charged. The screening part includes a correction of +0.11 eV for its periodic images, with the electrons' permittivity of 14.4 that our DFT code gives in r²SCAN.", "Counted from the valence band's top, as the known error's measurements of such crystals are too, a shift tells as much of that top as of the atom's charge. Counted from the Fermi level, as most spectra are, the line would lie higher by up to that top's real distance from the conduction band. The top is r²SCAN's, whose error differs between kinds of state, so a small shift between two crystals with unlike tops may be the functional's.", "If the valence band's top is mainly of the p states of Sb, spin–orbit coupling would raise it, and the shift with it, by tenths of an eV.", "The sites of Sb are numbered as the structure lists them, and a value without a site is the mean over its atoms.", "A positive shift is a higher binding energy than the reference's. The initial-state part is from the level's depth in the ground state, and the screening part is positive where the hole is screened less well than in the reference. Satellites, vibrations and surfaces are left out.", "The level's depth is from the crystal's own cell, and the screening part from two runs of the supercell with the same settings, with the hole and without. There the hole's atom is a species of its own, and the others may have softer PAW files.", "The reference was calculated at its measured structure.", "The remaining notes are on the crystal's structure and ground state.", "The ground state's two gaps alone don't show whether spin–orbit coupling has inverted the bands.", "With spin–orbit coupling a gap in r²SCAN+rVV10 is usually too narrow, unless the bands are inverted, so it needn't be nearer the real one than the gap without."], "caution": "The crystal's structure or ground state is in some doubt; see the notes after the results.", "structure": {"cell": {"a": 12.947}, "sites": [["In", "4a", 0, 0, 0], ["In", "24g", 0.0008, 0.25, 0.25], ["Al", "4b", 0.5, 0.5, 0.5], ["Sb", "16e", 0.3792, 0.3792, 0.3792], ["Sb", "16e", 0.875, 0.875, 0.875]], "relaxed_in": "r²SCAN+rVV10", "starting_structure": "an ordered model of a disordered alloy, made by putting other elements into a structure from the Materials Project or the Crystallography Open Database and relaxing it with the learned potential PET-OMat"}, "values": {"binding_energy_from_the_valence_band_top_eV": 527.49, "binding_energy_shift_eV": -0.71, "initial_state_part_eV": -1.06, "screening_part_eV": 0.34, "binding_energy_from_the_valence_band_top_by_site_eV": {"Sb1": 527.54, "Sb2": 527.43}, "binding_energy_shift_by_site_eV": {"Sb1": -0.66, "Sb2": -0.77}, "initial_state_part_by_site_eV": {"Sb1": -1.02, "Sb2": -1.1}, "screening_part_by_site_eV": {"Sb1": 0.35, "Sb2": 0.33}, "counted_from": "the valence band's top", "reference_counted_from": "the Fermi level"}, "ground_state": {"method": "r²SCAN+rVV10", "program": "our DFT code", "energy_above_hull_meV_per_atom": 5, "magnetic_order": "none"}, "notes_on_the_results": {"notes": ["The remaining notes are on the crystal's structure and ground state.", "In r²SCAN+rVV10, a gap as narrow as this crystal's is often half the real one, or less."]}, "run_times": {"this_property": ["Our DFT code, r²SCAN DFPT permittivity and Born charges with their ground state (16 atoms, 4×4×4 k-mesh, 7×7×7 k-mesh for the density and further k-points of its own for the field's response): 1.7 min on 16 vCPUs (AMD EPYC).", "pydefect, image-charge correction: 2 s on 4 vCPUs (Intel Xeon).", "Its runs, timed or not, include those on its reference."]}}